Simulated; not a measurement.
{"formula": "ScMg2Pd5", "space_group": "I4/mmm", "property": "plasma frequency and Fermi velocity", "method": {"name": "r²SCAN", "program": "The DFT code and BoltzTraP2 26.3.1", "known_error": "In our tests on 28 metals, its plasma frequencies missed the measured ones by 13% in the median and were mostly too high, most of all in the magnets Fe and FeSn, at 1.7 and 2.6 times the measured."}, "notes": ["BoltzTraP2 interpolated the bands from 387 irreducible k-points. The sums over the Fermi surface are at 300 K, without spin–orbit coupling. The plasma frequency is Drude's, unscreened. All electrons are taken to have one mean free path λ, which isn't calculated. Correlations that make electrons heavier are left out."], "values": {"plasma_frequency_eV": 4.37, "rms_fermi_velocity_1e5_m_per_s": 5.97, "resistivity_times_mean_free_path_1e-16_ohm_m2": 16.2, "lowest_plasma_frequency_eV": 4.15, "highest_plasma_frequency_eV": 4.79, "resistivity_times_mean_free_path_along_best_axis_1e-16_ohm_m2": 13.8, "resistivity_times_mean_free_path_along_worst_axis_1e-16_ohm_m2": 17.8}, "structure": {"cell": {"a": 4.14, "c": 14.631}, "sites": [["Sc", "2a", 0, 0, 0], ["Mg", "4e", 0, 0, 0.2514], ["Pd", "2b", 0, 0, 0.5], ["Pd", "8g", 0, 0.5, 0.1305]], "relaxed_in": "r²SCAN", "starting_structure": "a calculated one from the Alexandria database"}, "ground_state": {"method": "r²SCAN", "program": "dft", "energy_above_hull_meV_per_atom": 33, "magnetic_order": "none"}, "notes_on_the_results": {"notes": ["The plasma frequency is 4.15 eV in the ab plane and 4.79 along c, with a root mean square of 4.37. On their own k-mesh, these sums have 0.32 states per eV and atom at the Fermi level.", "The resistivity times λ is 17.8 × 10⁻¹⁶ Ω m² in the ab plane and 13.8 along c, with a harmonic mean of 16.2."]}, "run_times": {"this_property": ["r²SCAN single point with band energies, 2 runs (8 atoms, 400 k-points): 17 s (bands at 65 k-points) and 23 s (bands at 161 k-points) on 4 vCPUs (AMD EPYC).", "r²SCAN single point with band energies, 3 runs (8 atoms, 400 k-points): from 13 s (bands at 387 k-points) to 14 s (bands at 320 k-points) on 16 vCPUs (AMD EPYC), summing to 40 s.", "BoltzTraP2, band interpolation and Boltzmann transport, 3 runs (8 atoms, 4 bands): from 8 s (387 irreducible k-points) to 9 s (161 irreducible k-points) on 4 vCPUs (AMD EPYC), summing to 26 s.", "Together these used 15 vCPU-minutes."]}}